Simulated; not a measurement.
{"formula": "K2LaCeS4", "space_group": "P2/m", "property": "effective masses", "method": {"name": "r²SCAN+rVV10 without spin–orbit coupling or phonons, as the bare bands' conductivity masses, averaged over each edge's carriers at 300 K", "program": "The DFT code and BoltzTraP2 26.3.1"}, "notes": ["A carrier's mass is the harmonic mean over directions.", "The distance to the next band is the least at one k-point, among the states within 0.1 eV of the edge.", "A density-of-states mass is that of one band with both spins which would hold as many carriers.", "The moments are held in their order, which a real crystal may have lost at 300 K. Another order, even of nearly the same energy, can halve or double a heavy mass.", "Values are capped at 50 mₑ. A heavier mass is only rough, and the interpolation's noise can make it far too light.", "Coordinates of k are in the reciprocal axes of the conventional cell.", "The remaining notes are on the crystal's structure and ground state.", "r²SCAN leaves the 4f electron of trivalent Ce at the Fermi level, which can make an insulator a metal. A partly filled 4f shell has several states in r²SCAN, and a calculation can end in one that is up to 0.1 eV per atom above the lowest.", "r²SCAN+rVV10 can choose the wrong magnetic order, or give one to a crystal that really has none."], "caution": "Some of these results are doubtful; see the notes after them.", "values": {"electron_mass_mₑ": 3.4, "electron_masses_by_direction_mₑ": {"normal to the ab plane": 2.7, "along b": 3.2, "along a": 5.0}, "electron_density_of_states_mass_mₑ": 2.4, "effective_density_of_conduction_states_at_300_K_per_cm3": 9.2e+19, "conduction_bottom_at": "zone-boundary point k = (0.5, 0.5, −0.5)", "distance_to_the_next_conduction_band_of_its_spin_eV": 0.01, "distance_to_the_conduction_bottom_of_the_other_spin_eV": 0.09, "hole_mass_mₑ": "over 50", "hole_masses_by_direction_mₑ": {"along b": 22, "at 2° from c": "over 50", "at 2° from the normal to the bc plane": "over 50"}, "hole_density_of_states_mass_mₑ": 16, "effective_density_of_valence_states_at_300_K_per_cm3": 1.6e+21, "valence_top_at": "zone-boundary point k = (0.5, 0.5, 0)", "distance_to_the_next_valence_band_of_its_spin_eV": 2.02, "distance_to_the_valence_top_of_the_other_spin_eV": 2.05}, "structure": {"cell": {"a": 7.353, "b": 4.248, "c": 7.655, "beta": 108.7}, "sites": [["K", "1a", 0, 0, 0], ["K", "1e", 0.5, 0.5, 0], ["La", "1f", 0, 0.5, 0.5], ["Ce", "1g", 0.5, 0, 0.5], ["S", "2m", 0.2396, 0, 0.7116], ["S", "2n", 0.2655, 0.5, 0.2893]], "relaxed_in": "r²SCAN+rVV10", "starting_structure": "a calculated one from the Alexandria database"}, "ground_state": {"method": "r²SCAN+rVV10", "program": "dft", "energy_above_hull_meV_per_atom": 0, "magnetic_order": "ferromagnetic", "kind_of_order_is_decided_in_this_method": false}, "notes_on_the_results": {"notes": ["The valence band comes within 0.02 eV of its top at the zone-boundary point k = (0.5, 0.5, −0.5) too.", "Holes, whose edge lies at the zone-boundary point k = (0.5, 0.5, 0): 22.2 mₑ along b, 850 at 2° from c and 2100 at 2° from the normal to the bc plane, with a harmonic mean of 64. Their band comes within 0.02 eV of that edge at the zone-boundary point k = (0.5, 0.5, −0.5), where the gap counts as direct. Their density-of-states mass, that of one band with both spins which would hold as many carriers as all their valleys do, is 15.8 mₑ. At the edge's own wavevector, the next band of its spin lies 2.36 eV lower. Among the states within 0.1 eV of the edge, that vertical distance falls to about 2.02 eV. The other spin's edge lies about 2.05 eV lower.", "The gap of these bands, 0.86 eV, is well under HSE06's, 3.01, so their edges may be other states than the real ones, or have other shapes.", "The conduction band may be cerium's 4f, which r²SCAN misplaces.", "The remaining notes are on the crystal's structure and ground state.", "The magnetic order is undecided, since the lowest states are too close to rank with confidence.", "The gap depends on the order: in r²SCAN+rVV10 and on the same k-points, another state, with opposed spins and no net moment, has a gap that is 0.07 eV wider.", "Beside the open 4f shell of trivalent Ce, the gap in r²SCAN+rVV10 usually opens at the 4f levels, and one of this size was typically a third of HSE06's in our tests."], "on_the_method": {"known_error": "We have no test on magnets or on bands as narrow as its electrons' and holes', whose masses depend strongly on the functional, and whose real carriers often hop as small polarons."}}, "run_times": {"this_property": ["r²SCAN+rVV10 single point with band energies, 6 runs (8 atoms, 180 k-points, spin-polarised): from 33 s (bands at 293 k-points) to 74 s (bands at 320 k-points) on 16 vCPUs (AMD EPYC), summing to 4.8 min.", "BoltzTraP2, band interpolation and Boltzmann transport (8 atoms, 8 bands, 581 irreducible k-points): 6 s on 4 vCPUs (AMD EPYC).", "Together these used 77 vCPU-minutes."]}}